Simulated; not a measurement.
{"step": "Ir(CH2CHCH2)(CO)3* + O* → Ir(CO)3* + CH2CH(CH2)O*", "covered_by": "O*, 14 in the cell, or 7.7 a nm²", "face": "Ir(211)", "about": "Part of a network of reactions for the thermal atomic layer deposition of Ir on itself. The slab was cut from the crystal at rev-vdW-DF2's lattice (a = 3.859 Å), and is 8.5 Å thick, with its lowest 50% of atoms held. It has (111) terraces three atoms wide, between (100) steps. In rev-vdW-DF2's tests of this slab with Cl, CO and an adatom, a finer k-mesh than the energies' moved an energy of adsorption by up to 0.008 eV (0.4%), a wider cell (where the site was the same) by 0.009 eV (0.5%), and more held layers by 0.02 eV (1.2%), where the percentages are of those energies' mean size.", "method": "Plane-wave PAW DFT in our DFT code. rev-vdW-DF2 made the structures and vibrations, from starts that learned potentials proposed, and r²SCAN+rVV10, optB88-vdW and RPBE are single points on those structures. optB88-vdW is close kin to rev-vdW-DF2, so their agreement shows little. RPBE has no dispersion, so it binds large fragments too weakly, to the slab and to each other. A star marks what is adsorbed. Energies are electronic, with no zero-point energy unless they say so. PET-MAD ran with D3 dispersion. The slab is Ir120, with its lowest 60 atoms held, in a cell of 1.82 nm² by 25 Å, with a dipole correction. Its k-mesh is 2×2 shifted for structures and 2×2 shifted for energies, which are extrapolated from a Gaussian smearing of 0.2 eV. Each energy had a search for lower electronic states. rev-vdW-DF2's also tested for a magnet, and the other methods have spin only where it found one. In a bond or a structure the slab's atoms are marked (s) and the layer's (l), and z is from the slab's highest atom under the layer alone. Atoms count as bonded within 1.22 times the sum of their covalent radii plus 0.1 Å, and hollows of different stacking aren't told apart. Wavenumbers are with the slab held still, so by the reduced mass the stretch of a bond to one of its atoms is too low, by up to about half where that atom is much the lighter. The layer is held still too, so the stretch of a heavy atom's bond to one of its light atoms can be several times too low. The layer's copies are spectators, and whatever the equation names is added to them. Every structure has that same count, which stay whole on the slab but are arranged anew, and its energy is taken against the layer alone, as its own search arranged it, which needn't be the lowest way. What is added can squeeze the spectators into the rest of a small cell, which can cost more than on a wide face at this coverage. Only a metal atom that is added, bare or in a complex, may bond to spectators, and not if one of its ligands is their like. Any other bond to one counts as another species, and so as another step. Whether such a layer would form, or last at a process's temperature, isn't tested here. Each reactant and product is at its lowest found, in a cell of its own with the whole layer. But Ir(CH2CHCH2)(CO)3* was sought by landing the free molecule, so a lower form may lie behind a barrier. A path may pass through such a form, and the values still count from the given one.", "the_layer_alone_in_rev-vdW-DF2": {"copies_by_their_bonds": {"O to 2 Ir": 10, "O to 3 Ir": 4}}, "search": "The learned potential PET-MAD began 64 scans, tried tops in 80 further arrangements of the spectators, and refined the lowest. DFT tried 1 of its lowest paths, and a lower one may exist. Moves between sites, of the spectators too, are taken to be faster than the step.", "known_errors": ["Against 15 barriers of small molecules on Ru, Rh, Ir and NiAl, derived from measurements (three are those of functionals that match molecular beams, one of them RPBE), the mean absolute error was 0.41 eV (46% of the mean size) in rev-vdW-DF2, 0.50 (55%) in r²SCAN+rVV10, 0.35 (39%) in optB88-vdW and 0.16 (18%) in RPBE. On average rev-vdW-DF2 put the 7 from the gas 0.56 eV (77%) too low, the 5 splittings on the surface 0.29 eV (31%) too low and the 3 recombinations 0.28 eV (22%) too high. In rev-vdW-DF2, 29 differences between them of over 0.2 eV (0.87 on average) were 58% off, and 86% had the right sign. So rev-vdW-DF2 missed our pass mark (0.2 eV and 25%, with differences under 50% off and 85% right in sign). RPBE met it. Trends between faces are barely tested. No measured case had a halogen, a precursor or a large ligand, or was on Mo or a silicide.", "In all 26 whole reactions that were checked against tabulated enthalpies (of metal halides, carbonyls and RuO₄), all four methods put the way from the gaseous precursor to the film too far uphill, by a mean 1.6 to 1.9 eV a molecule (47% to 57% of the mean size). Their spread doesn't show this error, and how it's shared among the steps is unknown.", "That check is of clean faces. Among spectators only two values were checked, water's binding among O on Ru and CO's barrier to burning among O on Rh (with 0.44 of a layer, against the measured 0.5), and the mean absolute error was 0.18 eV (20% of the mean size) in rev-vdW-DF2, 0.33 (37%) in r²SCAN+rVV10, 0.18 (21%) in optB88-vdW and 0.27 (30%) in RPBE. These are too few for a pass.", "A lower arrangement may exist. A fragment that is no step's reactant has seldom had such a start.", "Of 161 random states and tops on covered faces, a search twice as long from another seed found one lower by over 0.1 eV for 29 (18%), by 1.12 eV at most, and only a higher one for 25. It found one for 1 of the 2 that had none.", "In 14 random cases with no spin in the narrower cells, VASP's r²SCAN+rVV10 gave the saddles' heights over their two ends within 0.008 eV of this program's on average (1.0% of their mean size), and 0.04 eV at worst."], "outcome": "The top is a saddle that was converged on DFT's forces, with a negative curvature along its mode. DFT relaxations from its two sides gave the structures before and after it. Those could stop at 0.05 eV/Å, so either may be a shelf and no true minimum. The Ir–C distance is already 2.60 Å in the minimum before this saddle, which is past what counts as a bond. ", "top_above_the_reactants_eV": {"covered": {"rev-vdW-DF2": 1.23, "r²SCAN+rVV10": 1.36, "optB88-vdW": 1.13, "RPBE": 0.99, "range": "0.37 eV, 31% of their mean size (0.23 eV without RPBE)"}}, "rates": {"about": "By transition-state theory, at kT/h over the highest in free energy of the top and the two sides, with no tunnelling, diffusion or count of equivalent paths. Where two fragments meet, a constant is per site, and is to be multiplied by both coverages. The adsorbate's atoms vibrate harmonically on a rigid slab, with imaginary modes and those under 50 cm⁻¹ raised to that, which understates the entropy of what is loosely bound. They leave out the layer's own vibrations and the entropy of its arrangements. The products apart have no energy here, so no rise to them is counted.", "°C": [200, 300, 400], "forward": {"rev-vdW-DF2_zero_point_change_to_the_top_eV": -0.05, "rev-vdW-DF2_prefactor_over_the_top_at_300_°C_per_s": "2.4e+13", "log10_rate_constant_per_s": {"rev-vdW-DF2": [0.8, 3.1, 4.6], "r²SCAN+rVV10": [-0.6, 1.9, 3.6], "optB88-vdW": [1.8, 3.9, 5.3], "RPBE": [3.4, 5.2, 6.4], "range": [4.0, 3.3, 2.8], "range_without_RPBE": [2.4, 2.0, 1.7]}}}, "in_rev-vdW-DF2": {"apart": {"Ir(CH2CHCH2)(CO)3*": "Ir to 4 Ir; C to 1 Ir (×4)", "O*": "O to 3 Ir"}, "along_the_path": {"before": {"eV_against_the_top_on_the_structures_mesh": -0.48, "parting_Ir1–C7_Å": 2.6, "forming_C5–O16_Å": 2.61, "bonded": "Ir to 3 Ir; C to 1 Ir (×4); O to 2 Ir"}, "top": {"eV_against_the_top_on_the_structures_mesh": 0.0, "parting_Ir1–C7_Å": 3.13, "forming_C5–O16_Å": 2.0, "bonded": "Ir to 3 Ir; C to 1 Ir (×3); O to 2 Ir"}, "after": {"eV_against_the_top_on_the_structures_mesh": -0.32, "parting_Ir1–C7_Å": 3.37, "forming_C5–O16_Å": 1.51, "bonded": "Ir to 3 Ir; C to 1 Ir (×3); O to 2 Ir"}}, "at_the_top": {"bonds_to_the_slab_Å": {"Ir1–Ir(s)": [2.66, 2.69, 2.77], "C2–Ir(s)": [2.14], "C7–Ir(s)": [2.15], "C10–Ir(s)": [2.06], "O16–Ir(s)": [1.96, 1.98]}, "own_bonds_Å": {"C2–C5": 1.46, "C5–C7": 1.46, "Ir1–C10": 2.02, "C10–O11": 1.18, "Ir1–C12": 1.9, "C12–O13": 1.15, "Ir1–C14": 1.89, "C14–O15": 1.15}, "bader_charge_e": -0.45, "bader_charges_e": {"Ir1": 0.46, "C2": -0.1, "C5": 0.1, "C7": -0.13, "C10": 0.86, "O11": -1.06, "C12": 0.98, "O13": -1.07, "C14": 1.0, "O15": -1.06, "O16": -0.77}, "work_function_eV": {"the_layer_alone": 6.82, "with_it": 6.0}, "wavenumbers_cm-1": "286i 32 51 62 72 79 83 121 134 147 191 200 234 335 357 384 391 402 425 432 447 462 463 475 498 499 531 541 628 761 890 923 955 1029 1041 1121 1161 1336 1363 1414 1827 2007 2045 2742 3010 3019 3039 3092", "to_the_nearest_spectators_Å": ["O11–O(l) 2.66", "O16–O(l) 2.86", "H8–O(l) 2.86"]}}, "notes": ["Some of the clean face's values are from a cell of another width.", "The clean face's top is no saddle."], "doubts": ["Some of these results are doubtful; see the notes after them."], "notes_on_the_results": {"doubts": ["In rev-vdW-DF2 1 of 6 starts of Ir(CH2CHCH2)(CO)3* didn't stay as they were. The lowest of those became Ir(CH2CHCH2)(CO)2* + CO*, 1.41 eV below the given state, which may be short-lived.", "On PET-MAD 10 of 56 starts of Ir(CH2CHCH2)(CO)3* broke up, so it may split where it reaches the slab, as most of those starts put it in a ready hole in the layer. Its state is only the lowest that stayed whole.", "In rev-vdW-DF2 2 of 6 starts of Ir(CH2CHCH2)(CO)3* on the clean face didn't stay as they were. The lowest of those became Ir(CH2CHCH2)(CO)* + 2 CO*, 1.50 eV below the given state, which may be short-lived.", "On PET-MAD 45 of 112 starts of Ir(CH2CHCH2)(CO)3* on the clean face broke up, so it may split as it lands. Its state is only the lowest that stayed whole."]}, "run_times": ["a search for a fragment's layers with the learned potential PET-MAD (158 atoms): 4,424 s on 16 vCPUs (AMD EPYC).", "anneals by molecular dynamics, and relaxations with a learned potential, and not DFT (134 atoms): 85 s on one shared H100.", "relaxations with a learned potential, and not DFT (134 atoms): 1 s on one shared H100.", "rev-vdW-DF2 relaxation of a slab in our DFT code, 4 runs (134 atoms): 183 to 268 s each on 16 vCPUs (AMD EPYC, Intel Xeon).", "rev-vdW-DF2 single point on a slab in our DFT code, with a search for lower electronic states, 3 runs (134 to 150 atoms): 117 to 1,274 s each on 16 vCPUs (AMD EPYC, Intel Xeon).", "a search for a fragment's poses with the learned potential PET-MAD (135 atoms): 3,996 s on 16 vCPUs (Intel Xeon).", "a search for a step's saddles with the learned potential PET-MAD, 2 runs (136 to 150 atoms): 6,193 to 19,251 s each on 16 vCPUs (AMD EPYC, Intel Xeon).", "a search for a fragment's poses among spectators with the learned potential PET-MAD (149 atoms): 1,717 s on 16 vCPUs (Intel Xeon).", "rev-vdW-DF2 search for a saddle and its ends in our DFT code, with the learned potential PET-MAD choosing the steps, 2 runs (150 atoms): 674 to 4,395 s each on 16 vCPUs (AMD EPYC, Intel Xeon).", "r²SCAN+rVV10 single point on a slab in our DFT code, with a search for lower electronic states, 2 runs (134 to 150 atoms): 423 to 521 s each on 16 vCPUs (Intel Xeon).", "optB88-vdW single point on a slab in our DFT code, with a search for lower electronic states, 2 runs (134 to 150 atoms): 92 to 153 s each on 16 vCPUs (AMD EPYC, Intel Xeon).", "RPBE single point on a slab in our DFT code, with a search for lower electronic states, 2 runs (134 to 150 atoms): 170 to 260 s each on 16 vCPUs (Intel Xeon).", "rev-vdW-DF2 force constants of an adsorbate by finite differences in our DFT code, 3 runs (150 atoms): 1,273 to 3,432 s each on 16 vCPUs (AMD EPYC, Intel Xeon)."]}